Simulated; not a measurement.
{"formula": "La6Ir3Se", "space_group": "P2_1/m", "property": "Mössbauer parameters", "of": {"nucleus": "193Ir"}, "method": {"name": "r²SCAN", "program": "dft", "known_error": "These runs use's own PAW data, which differ from the ground state's."}, "notes": ["Spin–orbit coupling is left out, which can move the gradients at and beside Ir. In our tests it moved some heavy elements' by next to nothing, and Bi's in Bi₂Se₃ by over half."], "values": {"sites": {"Ir1": {"isomer_shift_mm_per_s": 3.64, "quadrupole_splitting_mm_per_s": -4.4, "Vzz_1e21_V_per_m2": -26.4, "asymmetry": 0.71, "Vzz_axis": "at 84° to its shortest bond (to La)"}, "Ir2": {"isomer_shift_mm_per_s": 3.36, "quadrupole_splitting_mm_per_s": -4.17, "Vzz_1e21_V_per_m2": -24.7, "asymmetry": 0.78, "Vzz_axis": "at 85° to its shortest bond (to La)"}, "Ir3": {"isomer_shift_mm_per_s": 3.51, "quadrupole_splitting_mm_per_s": -3.15, "Vzz_1e21_V_per_m2": -20.4, "asymmetry": 0.17, "Vzz_axis": "at 65° to its shortest bond (to La)"}}, "mean_isomer_shift_mm_per_s": 3.5}, "structure": {"cell": {"a": 12.136, "b": 4.227, "c": 12.383, "beta": 109.35}, "sites": [["La", "2e", 0.0465, 0.25, 0.3936], ["La", "2e", 0.0927, 0.25, 0.9263], ["La", "2e", 0.2644, 0.25, 0.711], ["La", "2e", 0.4425, 0.25, 0.1287], ["La", "2e", 0.5929, 0.25, 0.4509], ["La", "2e", 0.7722, 0.25, 0.7516], ["Ir", "2e", 0.0776, 0.25, 0.1582], ["Ir", "2e", 0.506, 0.25, 0.7015], ["Ir", "2e", 0.8291, 0.25, 0.4595], ["Se", "2e", 0.6796, 0.25, 0.0712]], "relaxed_in": "r²SCAN", "starting_structure": "a calculated one from the Alexandria database"}, "ground_state": {"method": "r²SCAN", "program": "dft", "energy_above_hull_meV_per_atom": 19, "magnetic_order": "none"}, "notes_on_the_results": {"notes": ["The parameters are for atoms at rest. Velocities are for the γ ray of 73 keV. The splitting has the sign of eQVzz, for the ground level's tabulated quadrupole moment Q of +751 mb (Stone, IAEA, INDC(NDS)-0833, 2021). A site's number counts its element's sites in the structure's order.", "By Löwdin's projections in the DFT code, Ir1's d orbitals hold 8.09 electrons, and dxy + dx²−y² − (dxz + dyz)/2 − dz² is −0.01, with z along the axis of Vzz; Ir2's d orbitals hold 8.08 electrons, and dxy + dx²−y² − (dxz + dyz)/2 − dz² is −0.01, with z along the axis of Vzz; Ir3's d orbitals hold 8.14 electrons, and dxy + dx²−y² − (dxz + dyz)/2 − dz² is −0.02, with z along the axis of Vzz. These counts move charge from anions to cations, so they compare only between sites with like neighbours, and to about 0.03 electron. A positive imbalance makes Vzz more positive, but uneven p orbitals, which aren't counted, often outweigh it.", "The isomer shift is against Ir metal, from the density at the nucleus by a straight line that is fitted to the measured shifts of 7 sites. So few sites make the known error itself unsure, and five of them are complex ions, which we calculated in salts of our own choice."]}, "run_times": {"this_property": ["r²SCAN single point with electric field gradients (20 atoms, 360 k-points): 3.2 min on 16 vCPUs (Intel Xeon).", "r²SCAN single point with electric field gradients on a coarser k-mesh as a check (20 atoms, 144 k-points): 65 s on 4 vCPUs (AMD EPYC).", "r²SCAN single point (20 atoms, 144 k-points): 2.1 min on 16 vCPUs (Intel Xeon).", "Together these used 90 vCPU-minutes."]}}